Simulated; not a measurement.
{"formula": "Cd2Ge2As3P", "space_group": "C2", "property": "point defect", "of": {"defect": "P vacancy"}, "method": {"name": "DD-RSH-CAM supercell at one k-point, with the atoms held where r²SCAN+rVV10 left them after a search in PBEsol, and corrected for its size", "program": "VASP 6.6.1, with our DFT code for the band gap and the permittivities, and pydefect 0.10.1 for the correction", "known_error": "Seven anion vacancies' levels were 0.2 eV from measured ones on average."}, "notes": ["Those differ slightly, which adds to the error of any difference between the runs, and can by itself fail a check.", "VASP then ran DD-RSH-CAM on four of the defect's structures and on the perfect cell, with the atoms held. Those are the states that were stable in r²SCAN or might become so, and the hybrid hasn't tested any other charge. The valence-band top is the perfect cell's highest level, moved by r²SCAN's step from its k-point to the true top, and the gap of 0.9 eV is DD-RSH-CAM's by our DFT code. DD-RSH-CAM's share of exact exchange falls from 100% at short range to 8% at long range, which is the inverse of the crystal's electronic permittivity, and is half way between at 0.4 Å."], "caution": "Some of these results are doubtful; see the notes after them.", "values": {"host_band_gap_eV": 0.88, "stable_charges": [0, -1], "transition_levels": [{"charges": "0/-1", "above_valence_band_eV": null, "below_conduction_band_eV": null}]}, "structure": {"cell": {"a": 12.538, "b": 5.921, "c": 5.879, "beta": 117.47}, "sites": [["Cd", "4c", 0.1205, 0, 0.8608], ["Ge", "4c", 0.1236, 0.5125, 0.3781], ["As", "2a", 0, 0.2878, 0], ["As", "4c", 0.2505, 0.2608, 0.7244], ["P", "2b", 0, 0.7225, 0.5]], "relaxed_in": "r²SCAN+rVV10", "starting_structure": "a calculated one from the Open Quantum Materials Database"}, "ground_state": {"method": "r²SCAN+rVV10", "program": "our DFT code", "energy_above_hull_meV_per_atom": 2, "magnetic_order": "none"}, "notes_on_the_results": {"notes": ["Charges from +3 to −3 were calculated, in a supercell of 48 atoms whose images lie 10.9 Å apart. There, at one mean-value k-point, away from Γ, VASP relaxed 19 defect structures with PBEsol, and then, with r²SCAN+rVV10, the best at each charge that the defect held. A relaxation stops, often at its first step in the second functional, once it is predicted to gain under 4 meV more in the first or 8 meV in the second, and that gain is counted. One that runs out of steps may have up to 50 meV left. The size correction (after Kumagai and Oba) uses a static permittivity of 13.7 to 14.2 by axis, from our DFT code's perturbation theory with r²SCAN. That functional gives this crystal a direct gap of only 0.45 eV, so the permittivity is a rough one, from a coarse k-mesh that avoids the points of high symmetry.", "A carrier is widely spread in the hybrid. In so small a cell its exchange with itself and the size correction then make its level too deep, so that isn't settled. In our tests such acceptors came out 0.15 to 0.35 eV deeper than measured.", "As the Fermi level rises through the gap, the defect's charge goes from 0 to −1. (0/−1) isn't settled, and came out 0.51 eV above the valence-band top and 0.38 eV below the conduction-band bottom. No positive state was found to be stable in the gap (though the crossing (+3/0) lies only 0.04 eV inside the valence band).", "Counting from the valence-band top, the study from r²SCAN+rVV10's energies, in HSE06's gap of 0.8 eV, has (0/−1) at 0.32 eV. That puts (0/−1) 0.50 eV below HSE06's conduction-band bottom.", "At a charge of 0, with one unpaired electron and 47% of the atoms' spin on two Ge and three As, its 2 nearest Ge (at first 2.34 Å away) move about 0.2 Å inwards, and its 2 nearest Cd (at first 2.55 Å away) move by 0.3 to 0.8 Å inwards. At a charge of −1, its 2 nearest Ge (at first 2.34 Å away) move about 0.25 Å inwards, and its 2 nearest Cd (at first 2.55 Å away) move about 0.55 Å inwards.", "At a charge of 0 a carrier has a wide orbital, which in so small a cell gains up to 0.14 eV too much by exchange with itself, so it may be bound that much less.", "The remaining notes are on the crystal's structure and ground state.", "In r²SCAN+rVV10, a gap as narrow as this crystal's is often half the real one, or less."]}, "run_times": {"this_property": ["Our DFT code, r²SCAN DFPT permittivity and Born charges with their ground state (8 atoms, 200 k-points, further k-points of its own for the field's response): 14 min on 4 vCPUs (Intel Xeon 6975P-C).", "Our DFT code, RPA@r²SCAN dielectric matrix at one q-point with its ground state (8 atoms, 4 k-points, 808 empty bands, 150 eV screening cutoff): 18 s on 16 vCPUs (AMD EPYC).", "Our DFT code, DD-RSH-CAM single point (8 atoms, 75 k-points): 89 s on 16 vCPUs (AMD EPYC).", "Our DFT code, DD-RSH-CAM's screened stand-in single point with band energies (8 atoms, 75 k-points, bands at 2 k-points): 2.0 min on 16 vCPUs (AMD EPYC).", "Our DFT code, r²SCAN single point, 2 runs (8 atoms): 12 s (48 k-points) and 16 s (200 k-points) on 4 vCPUs (Intel Xeon 6975P-C).", "Our DFT code, r²SCAN single point with band energies, 3 runs (8 atoms): from 11 s (135 k-points, bands at 5 k-points) to 31 s (135 k-points, bands at 172 k-points) on 4 vCPUs, summing to 60 s.", "Our DFT code, HSE06 single point with band energies (8 atoms, 75 k-points, bands at 2 k-points): 69 s on 16 vCPUs (AMD EPYC).", "Our DFT code, r²SCAN DFPT permittivity and Born charges with their ground state (8 atoms, 50 k-points): 1.9 min on 16 vCPUs (AMD EPYC).", "Our DFT code, r²SCAN DFPT Γ-point phonons with their ground state (8 atoms, 50 k-points): 13 min on 16 vCPUs (AMD EPYC).", "pydefect, finite-size charge corrections, 24 runs: 2 to 4 s each on 4 vCPUs, summing to 62 s.", "Its runs, timed or not, include those on the perfect crystal, and the semilocal search for the defect's structures."]}}